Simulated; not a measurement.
{"formula": "CoC6N6H3", "space_group": "P-31m", "property": "refractive index and optical absorption", "method": {"name": "r²SCAN by independent particles, moved to HSE06's gap, without excitons, local fields, phonons or spin–orbit coupling", "program": "dft"}, "notes": ["The onsets share the error of HSE06's gap. In our tests on eight compounds of Cr, Fe, Co or Ni without moments, HSE06's gap was always wider than the measured one, by 0.5 to 2.3 eV, about as much as it lay above plain r²SCAN's.", "The remaining notes are on the crystal's structure and ground state.", "The gap in r²SCAN is typically 20 to 30% too narrow, by our tests."], "caution": "Some of these results are doubtful; see the notes after them.", "structure": {"cell": {"a": 6.403, "c": 5.601}, "sites": [["Co", "1a", 0, 0, 0], ["C", "6k", 0.2369, 0, 0.1952], ["N", "6k", 0.3783, 0, 0.3228], ["H", "3g", 0.5, 0, 0.5]], "relaxed_in": "r²SCAN", "starting_structure": "a calculated one from the Materials Project"}, "values": {"refractive_index_at_long_wavelengths": 1.69, "electronic_permittivity": 2.87, "refractive_index_at_589_nm": 1.71, "refractive_index_at_589_nm_by_polarisation": {"across c": 1.69, "along c": 1.75}, "birefringence_at_long_wavelengths": 0.057, "birefringence_at_589_nm": 0.059, "abbe_number": 50, "onset_of_direct_absorption_at_1_per_μm_eV": 6.87, "onset_above_band_gap_eV": 0.12, "onset_of_direct_absorption_at_10_per_μm_eV": 7.69, "direct_absorption_at_589_nm_per_μm": 0, "efficiency_of_an_ideal_solar_cell_0.5_μm_thick_by_direct_absorption_percent": 0.0}, "ground_state": {"method": "r²SCAN", "program": "dft", "energy_above_hull_meV_per_atom": 391, "magnetic_order": "none"}, "notes_on_the_results": {"notes": ["The shift to HSE06's gap, of 2.03 eV, is probably set by d or f levels. It would then be false for the other transitions, and this spectrum far from the real one.", "Every transition is moved up by 2.03 eV, which makes the least direct gap 6.74 eV, as in HSE06. That is also its band gap.", "The transition across r²SCAN's least direct gap, at L, is forbidden or nearly so: its Kane energy 2|p|²/m is under 0.01 eV. The first transition at that point whose mean Kane energy is 1 eV or more lies 1.21 eV higher.", "The polarisations' onsets lie close together: their spread, from where one reaches 1 per μm to where all do, is 0.08 eV.", "Up to 14 eV, the mean ε₂, smoothed by 0.1 eV, has 6 peaks, of which the lowest in energy and the most prominent are 0.15 at 7.0 eV, 4.0 at 8.0 eV, 7.7 at 9.4 eV and 4.8 at 10.9 eV.", "If this gap lies between the filled and the empty d levels of Co, HSE06 may overstate it, since in pyrite it sets such levels over 1 eV farther apart than GW does (Zhang and Jiang, 2021, Front. Chem. 9, 747972). The onsets would then be too high, and the index too low."], "on_the_method": {"known_error": "In our test on pyrite, in which so large a shift was set by d levels, this method put the edge of absorption over 1 eV too high."}}, "run_times": {"this_property": ["HSE06 single point with band energies (16 atoms, 36 k-points, bands at 2 k-points): 15 s on 16 vCPUs (Intel Xeon).", "r²SCAN single point with independent-particle optics (16 atoms, 96 k-points, 87 bands, k·p interpolation between the k-points): 25 s on 4 vCPUs (AMD EPYC).", "r²SCAN single point with independent-particle optics (16 atoms, 96 k-points, 1 k-point for the optics, 35 empty bands): 8 s on 4 vCPUs (AMD EPYC).", "Together these used 6.2 vCPU-minutes."]}}